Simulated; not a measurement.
{"formula": "LaP", "space_group": "Fm-3m", "property": "point defect", "of": {"defect": "P vacancy"}, "method": {"name": "r²SCAN+rVV10 supercell at one k-point, searched from several starting structures in PBEsol, corrected for its size, and set against HSE06's band edges", "program": "VASP 6.6.1, with our DFT code for the band edges and the permittivity, and pydefect 0.10.1 for the correction", "known_error": "Seven anion vacancies' levels were 0.6 eV from measured ones on average; formation energies were 0.5 eV off for Schottky and Frenkel pairs, nearly all in halides, and a like calculation of neutral oxygen vacancies was 0.8 eV off; those tests had no host whose gap r²SCAN closes."}, "caution": "Some of these results are doubtful; see the notes after them.", "values": {"host_band_gap_eV": 0.13, "stable_charges": [3, 2, 1], "further_charges_may_be_stable": true, "transition_levels": [{"charges": "+3/+2", "above_valence_band_eV": 0.1, "below_conduction_band_eV": 0.02}, {"charges": "+2/+1", "above_valence_band_eV": null, "below_conduction_band_eV": null}], "formation_energy_with_fermi_level_at_valence_band_top_eV": {"+3": -1.47, "+2": -1.37, "+1": null}, "formation_energy_with_fermi_level_in_mid_gap_eV": -1.28, "growth_for_these_energies": {"favours_the_defect": "most", "chemical_potentials_from_elements_at_0_K_eV": {"P": -3.53}, "in_equilibrium_with": ["solid La₆P₅ from Alexandria"]}, "opposite_growth": {"chemical_potentials_from_elements_at_0_K_eV": {"P": -0.22}, "in_equilibrium_with": ["solid LaP₂ from the Materials Project"], "adds_to_formation_energy_eV": 3.31}, "unpaired_electrons": {"+3": 0, "+2": 1}}, "structure": {"cell": {"a": 6.05}, "sites": [["La", "4a", 0, 0, 0], ["P", "4b", 0.5, 0.5, 0.5]], "relaxed_in": "r²SCAN+rVV10", "starting_structure": "a measured one from the Crystallography Open Database"}, "ground_state": {"method": "r²SCAN+rVV10", "program": "our DFT code", "energy_above_hull_meV_per_atom": 0, "magnetic_order": "none"}, "notes_on_the_results": {"notes": ["Its formation energy is below zero at every Fermi level, so either the crystal takes up this defect in bulk, or a competing phase that would limit it isn't listed.", "Charges from +3 to +1 were calculated, in a supercell of 54 atoms whose images lie 12.8 Å apart. There, at one mean-value k-point, away from Γ, VASP relaxed five defect structures with PBEsol, and then, with r²SCAN+rVV10, the best at each charge that the defect held. A relaxation stops, often at its first step in the second functional, once it is predicted to gain under 4 meV more in the first or 8 meV in the second, and that gain is counted. One that runs out of steps may have up to 50 meV left. The size correction (after Kumagai and Oba) uses a static permittivity of 58. Across a direct gap of only 0.32 eV that permittivity may be too large, and so the correction too small. It may also be unconverged.", "Aligned by the mean electrostatic potential, HSE06's valence-band top lies 0.11 eV below r²SCAN+rVV10's, and its conduction-band bottom 0.03 eV below r²SCAN+rVV10's, whose gap is 0.05 eV with the supercell's settings. Since its bands meet or nearly do, r²SCAN+rVV10's edges needn't be the same states as HSE06's, so whatever rests on them is rough. Unless it is said below, a deep level stays put while those edges move, so its depth changes by that edge's shift.", "The level (+2/+1) isn't given: a further electron may well be held like the one before it, but this method can't show how deeply. It isn't known whether the defect can turn negative.", "At a charge of +3, its 6 nearest La (at first 3.03 Å away) move about 0.15 Å outwards. At a charge of +2, with one unpaired electron and 76% of the atoms' spin on six La, its 6 nearest La (at first 3.03 Å away) move about 0.1 Å outwards.", "Much of the conduction-band bottom lies on La, whose 4f levels r²SCAN+rVV10 misplaces, so the defect's levels are less sure than usual. That near the valence-band top, and at so high a charge, (+3/+2) may not lie in the gap at all, given the error of the correction for the cell's size.", "Whether a charge more negative than +1 is stable isn't known, since that turns on an energy that this method can't give.", "These numbers aren't settled, and are only for information. With the Fermi level at the valence-band top, the formation energy came out at −1.25 eV or less at a charge of +1 and −1.12 eV or less at 0. A bound isn't a run's energy, but that of the next charge with a weakly bound carrier added.", "The level (+3/+2) lies inside r²SCAN's own valence band, and would leave the gap if it moved with that edge to HSE06's.", "The remaining notes are on the crystal's structure and ground state.", "The ground state's bands, in r²SCAN+rVV10, touch or overlap only slightly, and that functional can close a real gap."]}, "run_times": {"this_property": ["Our DFT code, r²SCAN single point, 2 runs (2 atoms): 4 s (6×6×6 k-mesh) and 7 s (16×16×16 k-mesh) on 4 vCPUs (AMD EPYC).", "Our DFT code, r²SCAN single point with band energies, 4 runs (2 atoms): from 4 s (9×9×9 k-mesh, bands at 3 k-points) to 6 s (9×9×9 k-mesh, bands at 132 k-points) on 4 vCPUs (AMD EPYC), summing to 20 s.", "Our DFT code, HSE06 single point with band energies, 4 runs (2 atoms, 7×7×7 k-mesh): from 13 s (bands at 2 k-points) to 34 s (bands at 6 k-points) on 16 vCPUs (AMD EPYC), summing to 84 s.", "Our DFT code, r²SCAN DFPT Γ-point phonons, permittivity and Born charges with their ground state (2 atoms, 9×9×9 k-mesh, 14×14×14 k-mesh for the density and further k-points of its own for the field's response): 19 s on 4 vCPUs (AMD EPYC).", "pydefect, finite-size charge corrections, 7 runs: 2 to 3 s each on 4 vCPUs, summing to 15 s.", "Its runs, timed or not, include those on the perfect crystal, and any on an element, but not those behind its hull of competing phases."]}}